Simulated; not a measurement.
{"step": "CHCCH* → CHC* + CH*", "covered_by": "Si*, 12 in the cell, or 10.4 a nm²", "face": "NiSi(111)", "about": "Part of a network of reactions for the thermal atomic layer deposition of NiSi on itself. The slab was cut from the crystal at rev-vdW-DF2's lattice (a = 5.156, b = 3.364, c = 5.600 Å), and is 8.2 Å thick, with its lowest 57% of atoms held and Ni and Si outermost. In rev-vdW-DF2 it had the lowest surface energy, by only 1 to 3%, of 39 endings of 9 low-index faces that aren't polar, each in its smallest cell, at chemical potentials midway between those of the film's equilibria with its two neighbouring solids. In rev-vdW-DF2's tests of this slab with Cl, CO and an adatom, a finer k-mesh than the energies' moved an energy of adsorption by up to 0.01 eV (0.8%), a wider cell (where the site was the same) by 0.009 eV (0.7%), and more held layers by 0.03 eV (2.3%), where the percentages are of those energies' mean size.", "method": "Plane-wave PAW DFT in our DFT code. rev-vdW-DF2 made the structures and vibrations, from starts that learned potentials proposed, and r²SCAN+rVV10, optB88-vdW and RPBE are single points on those structures. optB88-vdW is close kin to rev-vdW-DF2, so their agreement shows little. RPBE has no dispersion, so it binds large fragments too weakly, to the slab and to each other. A star marks what is adsorbed. Energies are electronic, with no zero-point energy unless they say so. PET-MAD ran with D3 dispersion. The slab is Ni42Si48, with its lowest 51 atoms held, in a cell of 1.16 nm² by 25 Å, with a dipole correction. Its k-mesh is 2×2 shifted for structures and 3×3 shifted for energies, which are extrapolated from a Gaussian smearing of 0.2 eV. Each energy had a search for lower electronic states. rev-vdW-DF2's also tested for a magnet, and the other methods have spin only where it found one. In a bond or a structure the slab's atoms are marked (s) and the layer's (l), and z is from the slab's highest atom under the layer alone. Atoms count as bonded within 1.22 times the sum of their covalent radii plus 0.1 Å, and hollows of different stacking aren't told apart. Wavenumbers are with the slab held still, so by the reduced mass the stretch of a bond to one of its atoms is too low, by up to about half where that atom is much the lighter. The layer is held still too, so the stretch of a heavy atom's bond to one of its light atoms can be several times too low. The layer serves as the surface. Its atoms stay near their places in the lowest arrangement found in which all touch the slab, and none of the slab's moves by over about 1.8 Å. Each energy is taken against that layer alone. Whatever the equation names is added to the whole layer. Whether such a layer would form, or last at a process's temperature, isn't tested here. Each reactant and product is at its lowest found, in a cell of its own with the whole layer.", "the_layer_alone_in_rev-vdW-DF2": {"copies_by_their_bonds": {"Si to 1 Ni and 2 Si": 4, "Si to 2 Si": 4, "Si to 2 Ni and 1 Si": 1, "Si to 1 Ni and 1 Si": 1, "Si to 1 Si": 1, "Si to 1 Ni and 3 Si": 1}, "contacts_of_bonding_length_between_copies": {"Si–Si": 14}}, "search": "The learned potential PET-MAD began 18 scans and 40 guesses with the bonds half made, and refined the lowest. DFT tried 1 of its lowest paths, and a lower one may exist. Moves between sites are taken to be faster than the step.", "known_errors": ["Against 15 barriers of small molecules on Ru, Rh, Ir and NiAl, derived from measurements (three are those of functionals that match molecular beams, one of them RPBE), the mean absolute error was 0.41 eV (46% of the mean size) in rev-vdW-DF2, 0.50 (55%) in r²SCAN+rVV10, 0.35 (39%) in optB88-vdW and 0.16 (18%) in RPBE. On average rev-vdW-DF2 put the 7 from the gas 0.56 eV (77%) too low, the 5 splittings on the surface 0.29 eV (31%) too low and the 3 recombinations 0.28 eV (22%) too high. In rev-vdW-DF2, 29 differences between them of over 0.2 eV (0.87 on average) were 58% off, and 86% had the right sign. So rev-vdW-DF2 missed our pass mark (0.2 eV and 25%, with differences under 50% off and 85% right in sign). RPBE met it. Trends between faces are barely tested. No measured case had a halogen, a precursor or a large ligand, or was on Mo or a silicide.", "That check is of clean faces. Among spectators only two values were checked, water's binding among O on Ru and CO's barrier to burning among O on Rh (with 0.44 of a layer, against the measured 0.5), and the mean absolute error was 0.18 eV (20% of the mean size) in rev-vdW-DF2, 0.33 (37%) in r²SCAN+rVV10, 0.18 (21%) in optB88-vdW and 0.27 (30%) in RPBE. These are too few for a pass.", "A lower arrangement may exist. A fragment that is no step's reactant has seldom had such a start.", "Of 161 random states and tops on covered faces, a search twice as long from another seed found one lower by over 0.1 eV for 29 (18%), by 1.12 eV at most, and only a higher one for 25. It found one for 1 of the 2 that had none.", "In 14 random cases with no spin in the narrower cells, VASP's r²SCAN+rVV10 gave the saddles' heights over their two ends within 0.008 eV of this program's on average (1.0% of their mean size), and 0.04 eV at worst."], "outcome": "The top is a saddle that was converged on DFT's forces, with a negative curvature along its mode. DFT relaxations from its two sides gave the structures before and after it. Those could stop at 0.05 eV/Å, so either may be a shelf and no true minimum.", "top_above_the_reactants_eV": {"covered": {"rev-vdW-DF2": 2.26, "r²SCAN+rVV10": 2.26, "optB88-vdW": 2.31, "RPBE": 2.13, "range": "0.18 eV, 8% of their mean size (0.05 eV without RPBE)"}, "clean": {"rev-vdW-DF2": 1.85, "r²SCAN+rVV10": 1.88, "optB88-vdW": 1.88, "RPBE": 2.02}}, "top_above_the_products_eV": {"covered": {"rev-vdW-DF2": 2.39, "r²SCAN+rVV10": 2.69, "optB88-vdW": 2.38, "RPBE": 2.22, "range": "0.47 eV, 19% of their mean size (0.31 eV without RPBE)"}, "clean": {"rev-vdW-DF2": 1.15, "r²SCAN+rVV10": 1.16, "optB88-vdW": 1.19, "RPBE": 1.34}}, "reaction_energy_eV": {"covered": {"rev-vdW-DF2": -0.13, "r²SCAN+rVV10": -0.44, "optB88-vdW": -0.07, "RPBE": -0.09, "range": "0.37 eV, 203% of their mean size (0.37 eV without RPBE)", "signs": "agree"}, "clean": {"rev-vdW-DF2": 0.71, "r²SCAN+rVV10": 0.72, "optB88-vdW": 0.69, "RPBE": 0.68}}, "rise_of_the_top_from_the_clean_face_eV": {"rev-vdW-DF2": 0.5, "r²SCAN+rVV10": 0.62, "optB88-vdW": 0.38, "RPBE": 0.32, "range": "0.30 eV, 66% of their mean size (0.24 eV without RPBE)", "signs": "agree"}, "rates": {"about": "By transition-state theory, at kT/h over the highest in free energy of the top and the two sides, with no tunnelling, diffusion or count of equivalent paths. Where two fragments meet, a constant is per site, and is to be multiplied by both coverages. The adsorbate's atoms vibrate harmonically on a rigid slab, with imaginary modes and those under 50 cm⁻¹ raised to that, which understates the entropy of what is loosely bound. They leave out the layer's own vibrations and the entropy of its arrangements.", "°C": [200, 300, 400], "forward": {"rev-vdW-DF2_zero_point_change_to_the_top_eV": -0.12, "rev-vdW-DF2_prefactor_over_the_top_at_300_°C_per_s": "2.3e+13", "log10_rate_constant_per_s": {"rev-vdW-DF2": [-9.6, -5.5, -2.6], "r²SCAN+rVV10": [-9.5, -5.4, -2.6], "optB88-vdW": [-10.0, -5.9, -2.9], "RPBE": [-8.2, -4.3, -1.6], "range": [1.8, 1.6, 1.3], "range_without_RPBE": [0.5, 0.5, 0.3]}}, "backward": {"rev-vdW-DF2_zero_point_change_to_the_top_eV": -0.09, "rev-vdW-DF2_prefactor_over_the_top_at_300_°C_per_s": "2.2e+13", "log10_rate_constant_per_s": {"rev-vdW-DF2": [-11.3, -6.9, -3.8], "r²SCAN+rVV10": [-14.5, -9.6, -6.1], "optB88-vdW": [-11.1, -6.8, -3.7], "RPBE": [-9.5, -5.4, -2.5], "range": [5.0, 4.2, 3.6], "range_without_RPBE": [3.4, 2.8, 2.4]}}}, "in_rev-vdW-DF2": {"apart": {"CHCCH*": "C to 1 Si (×2); C to 2 Si", "CH*": "C to 3 Si", "CHC*": "C to 2 Si; C to 1 Ni and 1 Si"}, "along_the_path": {"before": {"eV_against_the_top_on_the_structures_mesh": -2.22, "parting_C1–C3_Å": 1.37, "bonded": "C to 1 Si (×2); C to 2 Si"}, "top": {"eV_against_the_top_on_the_structures_mesh": 0.0, "parting_C1–C3_Å": 3.16, "bonded": "C to 2 Si (×3)"}, "after": {"eV_against_the_top_on_the_structures_mesh": -0.7, "parting_C1–C3_Å": 4.22, "bonded": "C to 2 Si (×2); C to 3 Si"}}, "at_the_top": {"bonds_to_the_slab_Å": {"C1–Si(l)": [1.82, 1.82], "C3–Si(s)": [1.81], "C3–Si(l)": [1.9], "C4–Si(l)": [1.89, 2.07]}, "own_bonds_Å": {"C1–H2": 1.09, "C3–C4": 1.45, "C4–H5": 1.1}, "bader_charge_e": -3.91, "bader_charges_e": {"C1": -1.68, "H2": 0.05, "C3": -1.4, "C4": -0.96, "H5": 0.07}, "work_function_eV": {"the_layer_alone": 4.71, "with_it": 4.41}, "wavenumbers_cm-1": "33i 154 302 338 467 515 553 616 634 680 896 1008 1145 2992 3075", "structure_Å": "C1 0.00 0.00 2.77; H2 0.00 0.45 3.77; C3 -0.86 2.52 1.07; C4 -0.95 3.41 2.20; H5 -0.78 3.05 3.23; Si(l) 1.40 -0.42 1.69; Si(l) -1.41 -0.65 1.82; Si(s) 0.09 2.10 -0.41; Si(l) -2.72 2.75 1.36; Si(l) -0.47 5.09 1.51"}}, "doubts": ["Some of these results are doubtful; see the notes after them."], "notes_on_the_results": {"doubts": ["CHCCH* moves an atom of the slab or the layer by 0.94 Å, so it doesn't simply lie on the face as that was cut.", "The top moves distant atoms of the slab or the layer by up to 0.55 Å, so its energy may include a change of the face itself."]}, "run_times": ["a search for a fragment's layers with the learned potential PET-MAD (111 atoms): 1,681 s on 16 vCPUs (AMD EPYC).", "anneals by molecular dynamics, and relaxations with a learned potential, and not DFT (102 atoms): 87 s on one shared H100.", "relaxations with a learned potential, and not DFT (102 atoms): 1 s on one shared H100.", "rev-vdW-DF2 relaxation of a slab in our DFT code, 5 runs (102 atoms): 51 to 352 s each on 16 vCPUs (AMD EPYC, Intel Xeon).", "rev-vdW-DF2 single point on a slab in our DFT code, with a search for lower electronic states, 3 runs (102 to 107 atoms): 57 to 367 s each on 16 vCPUs (AMD EPYC, Intel Xeon).", "a search for a fragment's poses with the learned potential PET-MAD (107 atoms): 621 s on 16 vCPUs (AMD EPYC).", "a search for a step's saddles with the learned potential PET-MAD (107 atoms): 814 s on 16 vCPUs (Intel Xeon).", "rev-vdW-DF2 search for a saddle and its ends in our DFT code, with the learned potential PET-MAD choosing the steps (107 atoms): 690 s on 16 vCPUs (AMD EPYC).", "r²SCAN+rVV10 single point on a slab in our DFT code, with a search for lower electronic states, 2 runs (102 to 107 atoms): 127 to 148 s each on 16 vCPUs (AMD EPYC).", "optB88-vdW single point on a slab in our DFT code, with a search for lower electronic states, 2 runs (102 to 107 atoms): 44 to 72 s each on 16 vCPUs (AMD EPYC).", "RPBE single point on a slab in our DFT code, with a search for lower electronic states, 2 runs (102 to 107 atoms): 35 to 46 s each on 16 vCPUs (AMD EPYC).", "rev-vdW-DF2 force constants of an adsorbate by finite differences in our DFT code (107 atoms): 658 s on 16 vCPUs (Intel Xeon)."]}